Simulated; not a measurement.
{"formula": "SrIrTeO6", "space_group": "P312", "property": "a calculation that gave no result", "of": {"calculation": "the phonons' Boltzmann equation", "settings": {"functional": "r2SCAN", "temperature": 300, "grain": 100}}, "method": {"name": "the phonons' Boltzmann equation, for the crystal as relaxed in r²SCAN", "program": "dft"}, "notes": ["The remaining notes are on the crystal's structure and ground state.", "The magnetic orders were compared without spin–orbit coupling, which is strong on Ir, and can change which is lowest.", "r²SCAN can choose the wrong magnetic order, or give one to a crystal that really has none."], "caution": "Some of these results are doubtful; see the notes after them.", "structure": {"cell": {"a": 5.256, "c": 5.368}, "sites": [["Sr", "1a", 0, 0, 0], ["Ir", "1d", "1/3", "2/3", 0.5], ["Te", "1f", "2/3", "1/3", 0.5], ["O", "6l", 0.3753, 0.0071, 0.7008]], "relaxed_in": "r²SCAN", "starting_structure": "a calculated one, made by putting other elements into a structure from the Materials Project or the Crystallography Open Database and relaxing it with the learned potential PET-OMat"}, "ground_state": {"method": "r²SCAN", "program": "dft", "energy_above_hull_meV_per_atom": 28, "magnetic_order": "antiferromagnetic", "kind_of_order_is_decided_in_this_method": false}, "notes_on_the_results": {"notes": ["The conductivity isn't settled, since the fitted force constants miss the cubic forces by 37.1%, where the limit is 25%. That is a failure of the fit, which in a magnet or a metal can come of the electrons changing their state as the atoms move.", "The remaining notes are on the crystal's structure and ground state.", "The magnetic order is undecided, since the lowest states are too close to rank with confidence.", "A distortion to a lower symmetry strains the crystal by up to 1.5% and shifts atoms by up to 0.05 Å, which is averaged out in the structure that is given.", "Without a U, the gap in r²SCAN of a compound with moments on an open d shell can be several times too narrow."]}, "run_times": {"this_calculation": ["Drawing of randomly displaced supercells: 2 s on 4 vCPUs (AMD EPYC).", "r²SCAN single point, 82 runs (spin-polarised): from 45 s (54 atoms, 20 k-points) to 5.5 min (90 atoms, 36 k-points) on 16 vCPUs, summing to 3.0 h.", "PBEsol+U single point, 4 runs (18 atoms, spin-polarised): from 12 s to 21 s (both of those: 24 k-points, light settings) on 4 vCPUs, summing to 71 s.", "PBEsol+U single point (18 atoms, 192 k-points, spin-polarised): 28 s on 16 vCPUs (AMD EPYC).", "PBEsol+U search for the lowest filling of the orbitals, 2 runs (18 atoms, 12 k-points, spin-polarised, light settings): 8 to 37 s each on 4 vCPUs.", "PBEsol+U relaxation, 2 runs (18 atoms, spin-polarised): 21 s (168 k-points, 2 steps) and 25 s (75 k-points, 10 steps) on 16 vCPUs (AMD EPYC).", "PBEsol+U single point with band energies, 2 runs (18 atoms, 168 k-points, spin-polarised): 19 s (bands at 10 k-points) and 44 s (bands at 150 k-points) on 16 vCPUs (AMD EPYC).", "PBEsol+U DFPT permittivity and Born charges with their ground state (18 atoms, 168 k-points, further k-points of its own for the field's response, spin-polarised): 75 s on 16 vCPUs (AMD EPYC).", "phono3py, harmonic phonons, after a fit of force constants to given forces (9 atoms, 1,089 q-points): 45 s on 16 vCPUs (AMD EPYC).", "Together these used 49 vCPU-hours."]}}